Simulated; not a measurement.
{"formula": "RbMgUBr6", "space_group": "P-31c", "property": "effective masses", "method": {"name": "r²SCAN+U without spin–orbit coupling or phonons, as the bare bands' conductivity masses, averaged over each edge's carriers at 300 K", "program": "The DFT code and BoltzTraP2 26.3.1"}, "notes": ["A carrier's mass is the harmonic mean over directions.", "The distance to the next band is the least at one k-point, among the states within 0.1 eV of the edge.", "A density-of-states mass is that of one band with both spins which would hold as many carriers.", "Spin–orbit coupling splits a degenerate valence top, and can make the holes' density-of-states mass lighter.", "The moments are held in their order, which a real crystal may have lost at 300 K. Another order, even of nearly the same energy, can halve or double a heavy mass.", "Values are capped at 50 mₑ. A heavier mass is only rough, and the interpolation's noise can make it far too light.", "These masses can depend strongly on the U, and with the same U two codes differed by a quarter in one of our tests. Real carriers in such a crystal may hop as small polarons, which are left out.", "In reality an actinide's 5f bands are much changed by spin–orbit coupling and by correlation, which are left out, so the figures for any edge that is made of them are only a rough guide.", "Coordinates of k are in the reciprocal axes of the conventional cell.", "The remaining notes are on the crystal's structure and ground state.", "The ground state's moments on uranium are the spins alone, without the orbital moments that spin–orbit coupling brings. The real moments on uranium, and their order, may be quite different, or they may vanish.", "In our tests on UO₂, CeO₂ and CeF₃, the gap in r²SCAN+U was about 1 to 3 eV too narrow (against the measured gaps in Chen and Kaltsoyannis, J. Phys. Chem. C 126, 11426, 2022; Lukens et al., Chemical Science, 2023; and Itoh et al., Journal of Luminescence, 2009).", "With spin–orbit coupling a gap in r²SCAN+U is usually too narrow, so it needn't be nearer the real one than the gap without.", "r²SCAN+U can choose the wrong magnetic order, or give one to a crystal that really has none."], "caution": "Some of these results are doubtful; see the notes after them.", "values": {"electron_mass_mₑ": 6.3, "electron_masses_by_direction_mₑ": {"in the ab plane": 4.2, "along c": "over 50"}, "electron_density_of_states_mass_mₑ": 7.1, "effective_density_of_conduction_states_at_300_K_per_cm3": 4.7e+20, "conduction_bottom_at": "near k = (0.33, 0.33, 0.11)", "distance_to_the_next_conduction_band_of_its_spin_eV": 0.0, "distance_to_the_conduction_bottom_of_the_other_spin_eV": 0.25, "hole_mass_mₑ": "over 50", "hole_masses_by_direction_mₑ": {"in the ab plane": "over 50", "along c": "over 50"}, "hole_density_of_states_mass_mₑ": 35, "effective_density_of_valence_states_at_300_K_per_cm3": 5.3e+21, "valence_top_at": "Γ", "distance_to_the_next_valence_band_of_its_spin_eV": 0.0, "distance_to_the_valence_top_of_the_other_spin_eV": 2.46}, "structure": {"cell": {"a": 7.306, "c": 14.964}, "sites": [["Rb", "2b", 0, 0, 0], ["Mg", "2c", "1/3", "2/3", 0.25], ["U", "2d", "2/3", "1/3", 0.25], ["Br", "12i", 0.024, 0.3812, 0.1434]], "relaxed_in": "r²SCAN+U (U = 1 eV on uranium)", "starting_structure": "a calculated one from the Alexandria database"}, "ground_state": {"method": "r²SCAN+U", "program": "dft", "energy_above_hull_meV_per_atom": 33, "magnetic_order": "ferromagnetic", "kind_of_order_is_decided_in_this_method": false}, "notes_on_the_results": {"notes": ["Electrons, whose edge lies at a point near k = (0.33, 0.33, 0.11): 4.18 mₑ in the ab plane and 510 along c, with a harmonic mean of 6.25. Their density-of-states mass, that of one band with both spins which would hold as many carriers as all their valleys do, is 7.08 mₑ. Two bands of one spin meet at the edge, to within 5 meV. The other spin's edge lies about 0.25 eV higher.", "The valence band comes within 0.02 eV of its top at a point near k = (0.33, 0.33, 0.11) too.", "Holes, whose edge lies at Γ: 480 mₑ in the ab plane and 1000 along c, with a harmonic mean of 580. Their band comes within 0.02 eV of that edge at a point near k = (0.33, 0.33, 0.11), where the gap counts as direct. Their density-of-states mass, that of one band with both spins which would hold as many carriers as all their valleys do, is 35.3 mₑ. Two bands of one spin meet at the edge, to within 5 meV. The other spin's edge lies about 2.46 eV lower.", "HSE06 puts the conduction bottom at Γ, so the electrons' masses may differ from these.", "The remaining notes are on the crystal's structure and ground state.", "The magnetic order is undecided, since the lowest states are too close to rank with confidence. The spins lie 7.3 Å or more apart and hardly couple, so they would be paramagnetic at all but the lowest temperatures."], "on_the_method": {"known_error": "We have no test on magnets or on bands as narrow as its electrons' and holes', whose masses depend strongly on the functional and the U, and whose real carriers often hop as small polarons."}}, "run_times": {"this_property": ["r²SCAN+U single point with band energies, 6 runs (18 atoms, 75 k-points, spin-polarised): from 30 s (bands at 1 k-point) to 4.1 min (bands at 320 k-points) on 16 vCPUs, summing to 10 min.", "BoltzTraP2, band interpolation and Boltzmann transport (18 atoms, 20 bands, 95 irreducible k-points): 6 s on 4 vCPUs (AMD EPYC).", "Together these used 2.7 vCPU-hours."]}}